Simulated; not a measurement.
{"formula": "LaAlSe3", "space_group": "C2/m", "property": "effective masses", "method": {"name": "r²SCAN+rVV10 without spin–orbit coupling or phonons, as the bare bands' conductivity masses, averaged over each edge's carriers at 300 K", "program": "The DFT code and BoltzTraP2 26.3.1", "known_error": "In our tests against HSE06 with spin–orbit coupling, r²SCAN's mean masses were 8% off for the electrons of 12 semiconductors and 13% off for the holes of nine, which were mostly too light."}, "notes": ["A carrier's mass is the harmonic mean over directions.", "The distance to the next band is the least at one k-point, among the states within 0.1 eV of the edge.", "Coordinates of k are in the reciprocal axes of the conventional cell.", "The remaining notes are on the crystal's structure and ground state.", "The gap in r²SCAN+rVV10 is typically 20 to 30% too narrow, by our tests."], "structure": {"cell": {"a": 12.693, "b": 9.212, "c": 4.483, "beta": 90.7}, "sites": [["La", "4i", 0.2293, 0, 0.755], ["Al", "4g", 0, 0.3173, 0], ["Se", "4i", 0.3974, 0, 0.2526], ["Se", "8j", 0.1376, 0.1969, 0.2521]], "relaxed_in": "r²SCAN+rVV10", "starting_structure": "a calculated one from the Alexandria database"}, "values": {"electron_mass_mₑ": 0.65, "electron_masses_by_direction_mₑ": {"along b": 0.52, "at 11° from [10−1]": 0.65, "at 30° from the normal to the ab plane": 0.83}, "electron_density_of_states_mass_mₑ": 0.67, "effective_density_of_conduction_states_at_300_K_per_cm3": 1.4e+19, "conduction_bottom_at": "Γ", "distance_to_the_next_conduction_band_eV": 0.61, "hole_mass_mₑ": 0.73, "hole_masses_by_direction_mₑ": {"along b": 0.5, "at 8° from [101]": 0.82, "at 27° from c": 1.1}, "hole_density_of_states_mass_mₑ": 0.73, "effective_density_of_valence_states_at_300_K_per_cm3": 1.6e+19, "valence_top_at": "zone-boundary point k = (1, 0, 0)", "distance_to_the_next_valence_band_eV": 0.66}, "ground_state": {"method": "r²SCAN+rVV10", "program": "dft", "energy_above_hull_meV_per_atom": 61, "magnetic_order": "none"}, "run_times": {"this_property": ["r²SCAN+rVV10 single point with band energies, 5 runs (10 atoms, 36 k-points): from 10 s (bands at 66 k-points) to 21 s (bands at 320 k-points) on 16 vCPUs (AMD EPYC), summing to 83 s.", "BoltzTraP2, band interpolation and Boltzmann transport (10 atoms, 3 bands, 584 irreducible k-points): 6 s on 4 vCPUs (AMD EPYC).", "Together these used 23 vCPU-minutes."]}}